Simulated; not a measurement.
{"formula": "MnO", "space_group": "Fm-3m", "property": "the electronic and static permittivities, Born charges and optical vibrations at Γ", "method": {"name": "the dielectric response, starting from the crystal as relaxed in r²SCAN0", "program": "our DFT code", "run_in": "r²SCAN, with HSE06's ε∞", "as_run": ["A magnet's response isn't set up here in r²SCAN0, so the crystal was relaxed again in r²SCAN. Its cell is then the same size, and its gap on the k-mesh is 1.70 eV."], "in_general": "Perturbation theory gives the electronic permittivity and, except in most magnets, the Born charges. Where it can't take the ground state's functional, another stands in. Harmonic vibrations give the ions' part. Against measurements, r²SCAN's electronic permittivity was typically 5% off (HSE06's 2%), at worst 31% high or 66% low, and the top frequency 3%. Across 120 crystals, r²SCAN's static permittivity was typically 4% off below 20, and 21% above. Our DFT code gives the electrons' response and force constants. A repeat uses VASP. Our own scripts take slopes where runs give only forces or Berry phases, impose symmetry and sum rules, find the modes, and apply Gonze and Lee's formulas.", "caveats": ["Our DFT code calculated the vibrations at Γ and the Born charges in r²SCAN, from the forces and the Berry phases with atoms moved, for the relaxed crystal, in its magnetic order and averaged over that order's domains. Perturbation theory here doesn't take that functional with spin, so the electronic permittivity is HSE06's, on the same structure. In our tests HSE06's electronic permittivity was 5% below the measured one in MnO, and 7 to 25% below PBEsol+U's in four oxides."]}, "notes": ["Our DFT code calculated the vibrations at Γ and the Born charges in r²SCAN, from the forces and the Berry phases with atoms moved, for the relaxed crystal, in its magnetic order and averaged over that order's domains. Perturbation theory here doesn't take that functional with spin, so the electronic permittivity is HSE06's, on the same structure. In our tests HSE06's electronic permittivity was 5% below the measured one in MnO, and 7 to 25% below PBEsol+U's in four oxides."], "values": {"electronic_permittivity": "4.63 (in HSE06, on the structure from r²SCAN)", "static_permittivity": 25.0, "refractive_index": "2.151 (in HSE06, on the structure from r²SCAN)", "birefringence": "0 (in HSE06, on the structure from r²SCAN)", "lowest_optical_vibration_at_Γ_in_cm⁻¹": "236 (in r²SCAN)", "highest_vibration_at_Γ_without_the_longitudinal_shift_in_cm⁻¹": "236 (in r²SCAN)", "highest_vibration_at_Γ_with_the_longitudinal_shift_in_cm⁻¹": 549}, "structure": {"cell": {"a": 4.414}, "sites": [["Mn", "4a", 0, 0, 0], ["O", "4b", 0.5, 0.5, 0.5]], "relaxed_in": "r²SCAN0", "starting_structure": "a measured one from the Crystallography Open Database"}, "notes_on_the_results": {"notes": ["A magnet's response isn't set up here in r²SCAN0, so the crystal was relaxed again in r²SCAN. Its cell is then the same size, and its gap on the k-mesh is 1.70 eV.", "Electronic permittivity ε∞, with the ions held: 4.63. Well below the gap and above the vibrations, the mean gives a refractive index of 2.151.", "Born charges in e, as means over directions: Mn +2.48, O −2.48.", "Static permittivity, with the ions free and the cell held: 25.0. The ions' part comes from the vibration at 236 cm⁻¹, whose kinetic energy is 77% O and 23% Mn.", "Optical vibrations at Γ, without the longitudinal shift, in cm⁻¹: 236* (×3). Those marked * are infrared-active. With the field that a long polar wave brings, the highest frequency in any direction is 549 cm⁻¹.", "For comparison, the crystal was relaxed again and calculated wholly in PBEsol, with a U of 3.9 eV on Mn. Its volume there is 2.3% larger. That gives a mean electronic permittivity of 5.21 and a static one of 22.0, with the lowest vibration at 250 cm⁻¹."]}, "run_times": {"this_calculation": ["Our DFT code, r²SCAN single point, 2 runs (4 atoms, spin-polarised): 2 s (256 k-points) and 12 s (864 k-points) on 4 vCPUs (Intel Xeon).", "Our DFT code, r²SCAN relaxation (4 atoms, 256 k-points, spin-polarised, 6 steps): 20 s on 4 vCPUs (Intel Xeon).", "Our DFT code, r²SCAN single point with band energies, 2 runs (4 atoms, 864 k-points, spin-polarised): 6 s (bands at 150 k-points) and 11 s (bands at 37 k-points) on 4 vCPUs (Intel Xeon).", "Our DFT code, r²SCAN finite-difference Γ-point phonons with their ground state (4 atoms, 432 k-points, spin-polarised): 44 s on 16 vCPUs (Intel Xeon).", "Our DFT code, r²SCAN single point with Berry-phase polarisation, 3 runs (4 atoms, 9×9×9 k-mesh, spin-polarised): 35 s to 1.8 min each on 4 vCPUs (Intel Xeon), summing to 3.0 min.", "Our DFT code, HSE06 single point (4 atoms, 108 k-points, spin-polarised): 54 s on 16 vCPUs (Intel Xeon).", "Our DFT code, HSE06 DFPT permittivity and Born charges with their ground state (4 atoms, 108 k-points, 144-point k-mesh for the field's response in a reduced basis, 48-point k-mesh for the exact exchange in that response, spin-polarised): 7.0 min on 16 vCPUs (Intel Xeon).", "Our DFT code, PBEsol+U single point, 2 runs (4 atoms, spin-polarised): 2 s (196 k-points) and 4 s (864 k-points) on 4 vCPUs (Intel Xeon).", "Our DFT code, PBEsol+U relaxation (4 atoms, 196 k-points, spin-polarised, 5 steps): 6 s on 4 vCPUs (Intel Xeon).", "Our DFT code, PBEsol+U single point with band energies, 2 runs (4 atoms, 864 k-points, spin-polarised): 6 s (bands at 18 k-points) and 14 s (bands at 150 k-points) on 4 vCPUs (Intel Xeon).", "Our DFT code, PBEsol+U DFPT Γ-point phonons, permittivity and Born charges with their ground state (4 atoms, 432 k-points, 576-point k-mesh for the field's response in a reduced basis, spin-polarised): 6.0 min on 4 vCPUs (Intel Xeon).", "Together these used 3.0 vCPU-hours."]}}